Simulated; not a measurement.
{"material": "amorphous Si₇₉P₁₅Al₆ oxide", "family": "silicate glasses and oxynitrides", "design": {"base": "Si", "second": "Al", "second_percent": 6, "third": "P", "third_percent": 15, "fourth": null, "fourth_percent": 0, "nitrogen": 0}, "nominal_atomic_percent": {"Al": 1.97, "O": 67.16, "P": 4.93, "Si": 25.94}, "method": "One cell of this glass, which learned potentials quenched from the melt and DFT then relaxed. One cell's values scatter about the glass's. Springs kept the hot anions from pairing. So fast a quench leaves more disorder than a real glass has, and the composition may really crystallise or unmix. VASP then calculated the cells in r²SCAN+rVV10 at one k-point, without spin. A cell counts as relaxed if no force is over 0.15 eV/Å. A learned potential proposes how the ions follow a strain or a field, and directions in which it slides are pinned. That can leave one cell's modulus a fifth too high. The moduli are Voigt's averages, an upper bound. Neighbours are counted within 1.32 times the cation's usual distance to its three nearest anions, and their means are over the cations. The mean bond length averages each kind of bond's median. The formation energy is from the elements' crystals and molecules, whose runs had their own cutoff and k-meshes, with no correction. The electrons' responses are plain r²SCAN's. The spectrum is of independent electrons on a finer mesh, with the empty bands raised by HSE06's shift. Tauc's line is fitted where α is 30,000 to 200,000 per cm, and no gap is given where it ends well below the cells' lowest transitions. The index is at 633 nm, from ε∞ in a finite field, with that spectrum's dispersion.", "check_against_measurements": {"summary": "Against measurements on dense films and bulk glasses of oxides and oxynitrides, this method's mean error, and its root-mean-square error in a change, were: density 1% low and 5% (45 cases); Young's modulus 18% low and 21% (29 cases); index 1% high and 3% (34 cases); dielectric constant κ 3% low and 37% (76 cases); Tauc gap 13% low and 23% (31 cases, and 1 with no value). Over amorphous materials of all sorts, they were 1% high and 2% for 50 bond lengths, and 1% high and 13% for 53 coordination numbers. No formation energy or thermal conductivity was compared.", "properties": {"density": {"bar": "met", "least_change_taken_as_resolved": "12%"}, "Young's modulus": {"bar": "missed, with an error in a change of 21% (23% among films), against a bar of 11% and 64% for predicting no change", "least_change_taken_as_resolved": "26%"}, "refractive index": {"bar": "missed, with an error in a change of 4.1% among films, against a bar of 3.5% and 19% for predicting no change", "least_change_taken_as_resolved": "7%"}, "dielectric constant κ": {"bar": "missed, with an error in a change of 37% (45% among films), against a bar of 15% and 90% for predicting no change", "least_change_taken_as_resolved": "57%"}, "Tauc gap": {"bar": "missed, with an error in a change of 23%, against a bar of 9% and 39% for predicting no change", "least_change_taken_as_resolved": "26%"}, "mean bond length": {"bar": "missed, with an error in a change of 2.7% among films, against a bar of 2% and 22% for predicting no change", "least_change_taken_as_resolved": "4%"}, "mean coordination number": {"bar": "missed, with an error in a change of 13% (15% among films), against a bar of 10% and 69% for predicting no change", "least_change_taken_as_resolved": "17%"}}}, "atoms_in_the_cell": {"Al": 2, "O": 70, "P": 6, "Si": 26}, "density_g_per_cm3": 2.123, "youngs_modulus_gpa": 55.608, "mean_coordination": 4.059, "mean_bond_length_angstrom": 1.627, "formation_energy_ev_per_atom": -2.837, "static_dielectric_constant": 3.68, "refractive_index": 1.439, "tauc_gap_ev": 7.919, "bulk_modulus_gpa": 35.698, "shear_modulus_gpa": 22.416, "electronic_dielectric_constant": 2.051, "hse06_gap_between_levels_at_gamma_ev": 5.851, "failures": [], "structure_from_the_learned_potential": {"cubic_cell_side_angstrom": 11.781, "positions_angstrom": {"Al": [[1.472, 1.767, 1.569], [8.694, 11.152, 2.282]], "O": [[11.036, 5.744, 1.477], [10.098, 7.748, 9.48], [8.599, 2.773, 3.185], [4.856, 11.076, 6.069], [6.696, 4.519, 3.332], [11.378, 8.692, 5.271], [2.401, 1.983, 7.54], [1.084, 0.445, 2.609], [9.256, 9.951, 8.203], [1.49, 5.905, 0.156], [6.736, 2.705, 1.261], [6.303, 6.479, 1.454], [9.474, 9.97, 1.076], [1.365, 7.465, 6.767], [0.191, 10.655, 0.908], [11.423, 4.201, 11.112], [1.006, 3.682, 1.508], [3.438, 0.339, 11.506], [4.395, 6.466, 3.354], [0.892, 3.815, 8.785], [2.442, 11.2, 6.769], [11.655, 9.191, 7.929], [3.536, 6.906, 8.211], [5.214, 10.91, 1.189], [7.68, 10.248, 10.19], [9.463, 9.766, 3.937], [6.324, 8.031, 9.606], [7.241, 10.001, 2.45], [5.138, 8.721, 2.346], [10.375, 2.578, 9.387], [10.415, 0.15, 2.504], [8.062, 2.981, 8.234], [4.326, 0.302, 8.351], [11.218, 8.164, 0.452], [3.598, 9.002, 6.738], [4.656, 4.529, 4.877], [6.768, 10.926, 7.855], [6.289, 2.213, 4.317], [5.08, 10.314, 10.438], [3.476, 4.299, 8.252], [1.131, 1.398, 11.72], [6.49, 8.93, 0.301], [5.982, 0.965, 11.202], [2.825, 2.499, 2.441], [7.516, 6.107, 10.937], [10.419, 5.158, 8.899], [5.894, 6.719, 5.41], [8.444, 1.908, 5.759], [3.365, 6.532, 5.573], [6.855, 3.957, 6.118], [3.044, 10.131, 4.521], [3.663, 5.598, 10.507], [5.736, 5.587, 8.955], [10.833, 10.055, 10.404], [8.73, 0.583, 8.976], [8.147, 2.359, 10.841], [3.406, 4.516, 1.17], [6.167, 1.555, 7.05], [0.134, 10.021, 3.316], [8.294, 4.733, 1.295], [1.902, 0.168, 9.353], [2.805, 2.51, 10.065], [8.089, 0.43, 0.951], [2.213, 4.862, 3.449], [10.492, 6.981, 7.036], [8.858, 7.209, 1.214], [3.798, 7.074, 0.886], [8.044, 0.219, 3.717], [8.155, 6.426, 8.393], [10.789, 7.775, 3.057]], "P": [[10.755, 9.082, 3.912], [6.084, 9.697, 1.612], [4.687, 6.115, 4.854], [2.476, 3.985, 2.325], [11.729, 11.255, 2.328], [3.468, 10.339, 5.893]], "Si": [[6.122, 3.797, 4.672], [11.663, 8.072, 6.752], [4.935, 11.571, 11.473], [10.434, 7.252, 1.529], [4.125, 5.602, 8.959], [2.275, 1.081, 10.662], [11.234, 3.927, 9.525], [6.387, 9.355, 10.502], [6.953, 6.522, 9.472], [5.577, 0.097, 7.326], [7.896, 1.674, 4.215], [7.73, 6.144, 0.765], [2.97, 7.493, 6.824], [8.813, 2.135, 9.399], [7.412, 2.594, 6.809], [3.095, 5.814, 0.191], [10.47, 9.273, 9.042], [2.379, 3.183, 8.642], [7.591, 3.651, 2.266], [0.286, 4.917, 0.589], [4.96, 7.136, 2.013], [7.296, 1.567, 0.227], [10.76, 9.724, 0.218], [9.766, 6.544, 8.436], [2.747, 0.457, 7.99], [8.102, 10.914, 8.776]]}}, "structure_relaxed_by_dft": {"cubic_cell_side_angstrom": 11.779, "positions_angstrom": {"Al": [[1.457, 1.787, 1.581], [8.706, 11.127, 2.315]], "O": [[11.042, 5.75, 1.498], [10.091, 7.748, 9.479], [8.6, 2.778, 3.198], [4.846, 11.078, 6.079], [6.706, 4.523, 3.342], [11.315, 8.72, 5.266], [2.383, 1.969, 7.555], [1.081, 0.451, 2.61], [9.248, 9.943, 8.202], [1.482, 5.901, 0.142], [6.733, 2.698, 1.276], [6.303, 6.464, 1.421], [9.481, 9.967, 1.076], [1.356, 7.488, 6.702], [0.199, 10.654, 0.91], [11.39, 4.202, 11.126], [1.011, 3.686, 1.498], [3.442, 0.336, 11.527], [4.426, 6.438, 3.333], [0.895, 3.815, 8.82], [2.443, 11.185, 6.787], [11.653, 9.189, 7.922], [3.52, 6.897, 8.162], [5.229, 10.894, 1.203], [7.69, 10.244, 10.204], [9.456, 9.797, 3.883], [6.34, 8.023, 9.617], [7.249, 9.99, 2.466], [5.16, 8.706, 2.353], [10.373, 2.573, 9.385], [10.418, 0.153, 2.496], [8.044, 2.974, 8.261], [4.32, 0.3, 8.369], [11.227, 8.165, 0.449], [3.593, 9.002, 6.687], [4.652, 4.529, 4.872], [6.753, 10.924, 7.88], [6.297, 2.218, 4.323], [5.081, 10.301, 10.454], [3.473, 4.287, 8.256], [1.124, 1.399, 11.733], [6.505, 8.927, 0.314], [5.992, 0.949, 11.216], [2.833, 2.509, 2.423], [7.532, 6.079, 10.91], [10.416, 5.163, 8.911], [5.887, 6.712, 5.406], [8.44, 1.919, 5.777], [3.361, 6.541, 5.524], [6.841, 3.958, 6.136], [3.03, 10.192, 4.507], [3.651, 5.641, 10.48], [5.729, 5.588, 8.937], [10.839, 10.056, 10.398], [8.729, 0.578, 8.982], [8.165, 2.338, 10.868], [3.406, 4.515, 1.131], [6.16, 1.55, 7.056], [0.129, 10.026, 3.311], [8.299, 4.725, 1.292], [1.899, 0.152, 9.377], [2.81, 2.497, 10.076], [8.084, 0.415, 0.991], [2.234, 4.879, 3.411], [10.492, 6.981, 7.032], [8.859, 7.204, 1.192], [3.794, 7.081, 0.88], [8.061, 0.219, 3.737], [8.154, 6.423, 8.37], [10.772, 7.792, 3.056]], "P": [[10.739, 9.101, 3.894], [6.1, 9.687, 1.625], [4.688, 6.11, 4.836], [2.492, 3.994, 2.299], [11.73, 11.261, 2.322], [3.459, 10.356, 5.881]], "Si": [[6.122, 3.803, 4.682], [11.649, 8.083, 6.731], [4.937, 11.561, 11.488], [10.433, 7.257, 1.526], [4.117, 5.607, 8.933], [2.274, 1.072, 10.681], [11.226, 3.926, 9.535], [6.396, 9.349, 10.513], [6.954, 6.511, 9.453], [5.565, 0.093, 7.339], [7.902, 1.674, 4.229], [7.736, 6.131, 0.74], [2.961, 7.498, 6.776], [8.813, 2.127, 9.415], [7.401, 2.596, 6.829], [3.089, 5.827, 0.169], [10.47, 9.272, 9.038], [2.377, 3.174, 8.655], [7.593, 3.651, 2.272], [0.277, 4.919, 0.592], [4.968, 7.127, 1.997], [7.302, 1.551, 0.25], [10.766, 9.726, 0.213], [9.765, 6.543, 8.43], [2.736, 0.445, 8.008], [8.098, 10.909, 8.782]]}}, "run_times": ["melt and quench on the learned potential PET-MAD-S 1.6 (with VASP's single points, to correct its pressure), 6 runs (97 to 104 atoms): 4,774 to 7,324 s each on 4 vCPUs (AMD EPYC, Intel Xeon).", "r²SCAN+rVV10 relaxation in VASP, 6 runs (97 to 104 atoms): 303 to 799 s each on 16 vCPUs (AMD EPYC, Intel Xeon).", "r²SCAN response to a field in VASP, 4 runs (97 to 104 atoms): 1,074 to 1,334 s each on 16 vCPUs (AMD EPYC, Intel Xeon).", "r²SCAN response to a field in VASP (again, by damped steps, as the Born charges had missed their sum rule), 2 runs (97 to 98 atoms): 1,548 to 2,092 s each on 16 vCPUs (AMD EPYC, Intel Xeon).", "r²SCAN+rVV10 force constants in VASP, 4 runs (97 to 104 atoms): 426 to 1,059 s each on 16 vCPUs (AMD EPYC, Intel Xeon).", "r²SCAN+rVV10 elastic constants in VASP, 6 runs (97 to 104 atoms): 677 to 1,382 s each on 16 vCPUs (AMD EPYC, Intel Xeon).", "HSE06 levels in VASP, 4 runs (97 to 104 atoms): 143 to 360 s each on 16 vCPUs (AMD EPYC, Intel Xeon).", "r²SCAN optical spectrum in VASP, 4 runs (97 to 104 atoms): 344 to 760 s each on 16 vCPUs (AMD EPYC, Intel Xeon)."]}